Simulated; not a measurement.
{"formula": "Y(CN2)F", "space_group": "Cmcm", "property": "orbital make-up of the electronic states", "method": {"name": "r²SCAN, with Löwdin's projections of the states", "program": "our DFT code", "known_error": "In our tests on 61 crystals, our DFT code and VASP agreed within 0.05 eV on a centre and 1 point on a share nine times in ten, but another choice of orbitals often changes a share by 10 to 60% of itself, and typically moves a centre by 0.1 eV, or by 0.3 for an early metal's d and 0.7 for a metal's p."}, "notes": ["Our DFT code projects the states on free atoms' orbitals, made orthogonal by Löwdin's method, and our own script averages over energy, so counts and shares are approximate.", "A shell's centre is the mean energy of the middle 80% of its filled states, over all its element's atoms, and its marks are the means around their 10% and 90% points. Its count includes its share of the bonds, so a formally empty shell has one too.", "What a shell has below the lowest energy that is counted, as in the 2s bands of N, O and F, is left out, so its count can be short.", "Energies are from the valence-band top, and states are counted down to −12 eV. A shell may have gaps between its marks, so its centre is a mean and needn't be a level. Weight in a distant band can pull a mark far out, and the centre too.", "The shares of the highest filled and the lowest empty state are means over any states that are degenerate with them. Those within 0.3 eV can differ, since a flatter band nearby can outweigh that state.", "The rest of the states lies in shells that aren't named, such as most elements' outer s, or in no orbital, as between the atoms. Most metals' empty p shells aren't projected on, so their neighbours' counts and shares take in part of that weight.", "The d shell of Y is wide enough to take in part of the neighbours' states, so its weight in the filled states can be too high.", "The remaining notes are on the crystal's structure and ground state.", "The gap in r²SCAN is typically 20 to 30% too narrow, by our tests."], "structure": {"cell": {"a": 3.49, "b": 9.076, "c": 7.433}, "sites": [["Y", "4c", 0, 0.2688, 0.25], ["C", "4a", 0, 0, 0], ["N", "8f", 0, 0.127, 0.5543], ["F", "4c", 0, 0.612, 0.25]], "relaxed_in": "r²SCAN", "starting_structure": "a calculated one from the Alexandria database"}, "values": {"filled_shells": {"Y 4d": {"electrons_per_atom": 1.1, "centre_eV": -4.28, "lower_mark_eV": -6.5, "upper_mark_eV": -1.1}, "C 2p": {"electrons_per_atom": 1.9, "centre_eV": -5.09, "lower_mark_eV": -6.1, "upper_mark_eV": -3.5}, "N 2p": {"electrons_per_atom": 3.9, "centre_eV": -3.45, "lower_mark_eV": -6.3, "upper_mark_eV": -0.8}, "F 2p": {"electrons_per_atom": 5.6, "centre_eV": -4.21, "lower_mark_eV": -5.7, "upper_mark_eV": -3.3}}, "shares_within_0.3_eV_of_the_valence_band_top_percent": {"N 2p": 92, "F 2p": 3, "Y 4d": 2, "the rest": 2}, "shares_within_0.3_eV_of_the_conduction_band_bottom_percent": {"Y 4d": 55, "C 2p": 30, "N 2p": 9, "F 2p": 2, "the rest": 4}, "shares_of_the_highest_filled_state_percent": {"N 2p": 94, "F 2p": 3, "Y 4d": 1, "the rest": 2}, "shares_of_the_lowest_empty_state_percent": {"Y 4d": 56, "C 2p": 31, "N 2p": 8, "F 2p": 1, "the rest": 4}}, "ground_state": {"method": "r²SCAN", "program": "our DFT code", "energy_above_hull_meV_per_atom": 17, "magnetic_order": "none"}, "run_times": {"this_property": ["Our DFT code, r²SCAN single point with density of states (10 atoms, 256 k-points, 2,312-point k-mesh for the density of states): 10 s on 16 vCPUs (AMD EPYC)."]}}